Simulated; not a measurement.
{"formula": "Y4Te3Se2S2", "space_group": "C2/m", "property": "electric field gradients and quadrupole couplings", "method": {"name": "r²SCAN+rVV10", "program": "dft", "known_error": "In our tests on 74 crystals, 83 quadrupole couplings of various elements lay typically 10% from the measured ones, and within 25% four times in five, though small ones can be far off."}, "notes": ["The gradients are for atoms at rest. Vzz is the tensor's principal value of largest size. A coupling is the size of eQVzz/h, for the isotope's tabulated quadrupole moment Q (Stone, IAEA, INDC(NDS)-0833, 2021). A site's number counts its element's sites in the structure's order.", "Spin–orbit coupling is left out, which can move the gradients at and beside Te. In our tests it moved some heavy elements' by next to nothing, and Bi's in Bi₂Se₃ by over half.", "The remaining notes are on the crystal's structure and ground state.", "The gap in r²SCAN+rVV10 is typically 20 to 30% too narrow, by our tests."], "values": {"sites": {"Y": {"Vzz_1e21_V_per_m2": 2.69, "asymmetry": 0.78}, "Te1": {"Vzz_1e21_V_per_m2": -5.7, "asymmetry": 0.29}, "Te2": {"Vzz_1e21_V_per_m2": 73.0, "asymmetry": 0.02}, "Se": {"Vzz_1e21_V_per_m2": -2.95, "asymmetry": 0.3}, "S": {"Vzz_1e21_V_per_m2": -0.31, "asymmetry": 0.77, "Vzz_axis": "along c", "isotope": "33S", "quadrupole_coupling_size_MHz": 0.526, "highest_NQR_line_MHz": 0.288}}}, "structure": {"cell": {"a": 6.864, "b": 13.905, "c": 6.795, "beta": 104.4}, "sites": [["Y", "8j", 0.2355, 0.3406, 0.7526], ["Te", "2a", 0, 0, 0], ["Te", "4i", 0.3761, 0, 0.6346], ["Se", "4h", 0, 0.2037, 0.5], ["S", "4g", 0, 0.2817, 0]], "relaxed_in": "r²SCAN+rVV10", "starting_structure": "a calculated one, made by putting other elements into a structure from the Materials Project or the Crystallography Open Database and relaxing it with the learned potential PET-OMat"}, "ground_state": {"method": "r²SCAN+rVV10", "program": "dft", "energy_above_hull_meV_per_atom": 13, "magnetic_order": "none"}, "notes_on_the_results": {"notes": ["By Löwdin's projections, S's p orbital along the axis of Vzz holds 1.60 electrons, and the two across it 1.61 each on average. These counts move charge from anions to cations, so they compare only between sites with like neighbours, and to about 0.03 electron. In our tests an imbalance of under 0.2 electron followed the gradient poorly."]}, "run_times": {"this_property": ["r²SCAN+rVV10 single point with electric field gradients (11 atoms, 135 k-points): 11 s on 16 vCPUs (AMD EPYC).", "r²SCAN+rVV10 single point (11 atoms, 135 k-points): 14 s on 16 vCPUs (AMD EPYC).", "Together these used 6.7 vCPU-minutes."]}}